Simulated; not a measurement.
{"formula": "La2Fe", "space_group": "C2/m", "property": "relaxed structure and formation energy", "method": {"name": "r²SCAN", "program": "dft", "known_error": "On magnetic metals in our tests, it missed measured formation enthalpies by 0.08 eV per atom and volumes by 2% on average. Its competing phases and elements may have used any of our builds. Put on one zero, their energies agreed within 0.13 meV per atom in nine of ten, but about one magnetic run in fifty ended in another state."}, "notes": ["The hull is built from a list of measured and predicted phases of these elements, in the same method. Most of those were relaxed by a learned potential and then loosely by DFT, which in a few left the potential's cell as it was.", "In our tests the cohesive energies of 22 transition metals missed by 0.4 eV per atom on average, and a compound carries its elements' errors in proportion.", "The states at the Fermi level are averaged over about 0.1 eV.", "A label such as La1 counts that element's sites, in the structure's order.", "Our list of phases has no other structure of this formula, so none was compared.", "r²SCAN puts the magnetic metals Cr, Fe and Co too low in energy beside many of their compounds, so one that has been made can seem unstable, most of all where that element is among its competing phases. In our tests, the formation energies of CoSb, Co₂P, Zr₂Co, HfCo₂, FeGe, FeSi and Cr₃Si lay about 0.1 to 0.2 eV per atom above measured ones, but those of Pt's alloys with Cr or Fe (CrPt₃, FePt, FePt₃ and Fe₃Pt) lay about as far below.", "r²SCAN can give a metal moments that are too large, or that the real one lacks, and can choose the wrong order."], "caution": "Some of these results are doubtful; see the notes after them.", "structure": {"cell": {"a": 13.082, "b": 3.937, "c": 8.948, "beta": 128.96}, "sites": [["La", "4i", 0.0886, 0, 0.382], ["La", "4i", 0.3224, 0, 0.9157], ["Fe", "4i", 0.3973, 0, 0.3438]], "relaxed_in": "r²SCAN", "before_relaxation": {"source": "a calculated one from the Alexandria database", "space_group": "P-1", "cell": {"a": 3.968, "b": 6.317, "c": 7.047, "alpha": 84.67, "beta": 81.43, "gamma": 73.03}, "sites": [["La", "2i", 0.0785, 0.2099, 0.1354], ["La", "2i", 0.3357, 0.2816, 0.6298], ["Fe", "2i", 0.4066, 0.6213, 0.1225]]}}, "values": {"formation_energy_eV_per_atom": 0.176, "energy_above_hull_meV_per_atom": 176, "cohesive_energy_eV_per_atom": 4.0, "band_gap_eV": 0.0, "states_at_fermi_level_per_eV_per_atom": 0.95, "unenhanced_sommerfeld_coefficient_mJ_per_K2_per_mol_of_atoms": 2.23, "density_g_per_cm3": 6.18, "volume_Å3_per_atom": 29.86, "magnetic_order": "ferromagnetic", "kind_of_order_is_decided_in_this_method": false, "net_moment_μB_per_formula_unit": 1.87, "dimensions_of_bonding": 3, "is_polar": false, "nearest_neighbours_Å": {"Fe–Fe": 2.36, "La–Fe": 3.02}, "neighbours": {"La1": "4 Fe (2 at 3.03 and 2 at 3.06 Å) and 10 La at 3.71 to 4.03 Å", "La2": "3 Fe (2 at 3.02 and 1 at 3.30 Å) and 10 La at 3.65 to 4.03 Å", "Fe": "1 Fe at 2.36 Å and 7 La at 3.02 to 3.30 Å"}, "lowest_mixture_of_other_formulas": [{"formula": "La", "share_of_atoms": 0.667}, {"formula": "Fe", "share_of_atoms": 0.333}], "energy_above_that_mixture_meV_per_atom": 176}, "notes_on_the_results": {"notes": ["DFT reaches this structure both by itself and after a learned potential has taken the relaxation's first steps. No distortion of lower symmetry was looked for, except any that an order of spins or orbitals brings, so the crystal may be unstable against one.", "The crystal's relaxation began in space group P-1 with 6 atoms in the primitive cell, and ended within 0.03 Å of the higher symmetry of space group C2/m.", "The formation energy is relative to double hcp La and ferromagnetic bcc Fe.", "The magnetic order is undecided, since the lowest states are too close to rank with confidence."]}, "run_times": {"relaxation_and_ground_state": ["The learned potential PET-OMat, first guess at the structure, which DFT may not use (6 atoms): 10 s on 4 vCPUs (AMD EPYC).", "r²SCAN single point, 3 runs (6 atoms): from 27 s (60 k-points, spin-polarised) to 37 s (288 k-points, light settings) on 4 vCPUs (Intel Xeon), summing to 93 s.", "r²SCAN single point, 19 runs (spin-polarised): from 8 s (12 atoms, 36 k-points) to 57 s (12 atoms, 144 k-points, light settings) on 16 vCPUs, summing to 8.0 min.", "r²SCAN relaxation, 15 runs: from 11 s (6 atoms, 240 k-points, 3 steps) to 4.7 min (24 atoms, 60 k-points, spin-polarised, 5 steps) on 16 vCPUs, summing to 24 min.", "r²SCAN single point with band energies (6 atoms, 576 k-points, bands at 650 k-points, spin-polarised): 31 s on 16 vCPUs (AMD EPYC).", "Together these used 8.7 vCPU-hours."]}}